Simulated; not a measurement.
{"formula": "Ba3Au4Zn2Al2", "space_group": "P-3m1", "property": "plasma frequency and Fermi velocity", "method": {"name": "r²SCAN", "program": "The DFT code and BoltzTraP2 26.3.1", "known_error": "In our tests on 28 metals, its plasma frequencies missed the measured ones by 13% in the median and were mostly too high, most of all in the magnets Fe and FeSn, at 1.7 and 2.6 times the measured."}, "notes": ["BoltzTraP2 interpolated the bands from 1541 irreducible k-points. The sums over the Fermi surface are at 300 K, without spin–orbit coupling. The plasma frequency is Drude's, unscreened. All electrons are taken to have one mean free path λ, which isn't calculated. Correlations that make electrons heavier are left out."], "structure": {"cell": {"a": 4.545, "c": 16.644}, "sites": [["Ba", "1a", 0, 0, 0], ["Ba", "2c", 0, 0, 0.2808], ["Au", "2d", "1/3", "2/3", 0.137], ["Au", "2d", "1/3", "2/3", 0.5886], ["Zn", "2d", "1/3", "2/3", 0.8607], ["Al", "2d", "1/3", "2/3", 0.4381]], "relaxed_in": "r²SCAN", "starting_structure": "a calculated one from the Alexandria database"}, "values": {"plasma_frequency_eV": 3.72, "rms_fermi_velocity_1e5_m_per_s": 5.28, "resistivity_times_mean_free_path_1e-16_ohm_m2": 21.7, "lowest_plasma_frequency_eV": 2.39, "highest_plasma_frequency_eV": 4.24, "resistivity_times_mean_free_path_along_best_axis_1e-16_ohm_m2": 17.6, "resistivity_times_mean_free_path_along_worst_axis_1e-16_ohm_m2": 41.2}, "ground_state": {"method": "r²SCAN", "program": "dft", "energy_above_hull_meV_per_atom": 92, "magnetic_order": "none"}, "notes_on_the_results": {"notes": ["The plasma frequency is 4.24 eV in the ab plane and 2.39 along c, with a root mean square of 3.72. On their own k-mesh, these sums have 0.52 states per eV and atom at the Fermi level.", "The resistivity times λ is 17.6 × 10⁻¹⁶ Ω m² in the ab plane and 41.2 along c, with a harmonic mean of 21.7."]}, "run_times": {"this_property": ["r²SCAN single point with band energies, 10 runs (11 atoms, 225 k-points): from 8 s (bands at 36 k-points) to 36 s (bands at 320 k-points) on 16 vCPUs (AMD EPYC), summing to 4.2 min.", "BoltzTraP2, band interpolation and Boltzmann transport, 5 runs (11 atoms, 8 bands): from 6 s (216 irreducible k-points) to 17 s (1,541 irreducible k-points) on 4 vCPUs (AMD EPYC), summing to 47 s.", "Together these used 70 vCPU-minutes."]}}